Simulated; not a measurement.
{"formula": "La2Zn5Ge3", "space_group": "Ibam", "property": "plasma frequency and Fermi velocity", "method": {"name": "r²SCAN", "program": "The DFT code and BoltzTraP2 26.3.1", "known_error": "In our tests on 28 metals, its plasma frequencies missed the measured ones by 13% in the median and were mostly too high, most of all in the magnets Fe and FeSn, at 1.7 and 2.6 times the measured."}, "notes": ["BoltzTraP2 interpolated the bands from 4385 irreducible k-points. The sums over the Fermi surface are at 300 K, without spin–orbit coupling. The plasma frequency is Drude's, unscreened. All electrons are taken to have one mean free path λ, which isn't calculated. Correlations that make electrons heavier are left out."], "values": {"plasma_frequency_eV": 2.93, "rms_fermi_velocity_1e5_m_per_s": 5.09, "resistivity_times_mean_free_path_1e-16_ohm_m2": 31.7, "lowest_plasma_frequency_eV": 2.33, "highest_plasma_frequency_eV": 3.61, "resistivity_times_mean_free_path_along_best_axis_1e-16_ohm_m2": 22.7, "resistivity_times_mean_free_path_along_worst_axis_1e-16_ohm_m2": 46.8}, "structure": {"cell": {"a": 10.367, "b": 12.342, "c": 6.075}, "sites": [["La", "8j", 0.2366, 0.3758, 0], ["Zn", "4a", 0, 0, 0.25], ["Zn", "8g", 0, 0.232, 0.25], ["Zn", "8j", 0.1176, 0.6372, 0], ["Ge", "4b", 0.5, 0, 0.25], ["Ge", "8j", 0.1441, 0.1182, 0]], "relaxed_in": "r²SCAN", "starting_structure": "a calculated one from the Alexandria database"}, "ground_state": {"method": "r²SCAN", "program": "dft", "energy_above_hull_meV_per_atom": 12, "magnetic_order": "none"}, "notes_on_the_results": {"notes": ["The plasma frequency is 3.61 eV along c, 2.70 along b and 2.33 along a, with a root mean square of 2.93. On their own k-mesh, these sums have 0.25 states per eV and atom at the Fermi level.", "The resistivity times λ is 22.7 × 10⁻¹⁶ Ω m² along c, 34.3 along b and 46.8 along a, with a harmonic mean of 31.7."]}, "run_times": {"this_property": ["r²SCAN single point with band energies, 14 runs (20 atoms, 144 k-points): from 24 s (bands at 51 k-points) to 6.2 min (bands at 859 k-points) on 16 vCPUs, summing to 33 min.", "BoltzTraP2, band interpolation and Boltzmann transport, 5 runs (20 atoms, 6 bands): from 3 s (51 irreducible k-points) to 18 s (1,718 irreducible k-points) on 4 vCPUs (AMD EPYC), summing to 35 s.", "BoltzTraP2, band interpolation and Boltzmann transport (20 atoms, 6 bands, 4,385 irreducible k-points): 60 s on 32 vCPUs (Intel Xeon).", "Together these used 9.3 vCPU-hours."]}}